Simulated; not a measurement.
{"formula": "Ba2LaHfO6", "space_group": "C2/m", "property": "magnetic moments under pressure", "method": {"name": "r²SCAN, from cells of slightly less and more volume with the shape and atoms relaxed, at 0 K", "program": "dft", "known_error": "In our tests of r²SCAN on three strongly magnetic metals, the net moment's fall with pressure was within 12% of the measured one in two of them, but three times too small in YFe₂, and in 29 crystals whose d ln m/d ln V was 1 or more, another meta-GGA found no magnetic order in half, and typically differed by a factor of two in the rest."}, "notes": ["The values leave out spin–orbit coupling.", "The remaining notes are on the crystal's structure and ground state.", "r²SCAN can give a metal moments that are too large, or that the real one lacks, and can choose the wrong order."], "caution": "The crystal's structure or ground state is in some doubt; see the notes after the results.", "structure": {"cell": {"a": 10.648, "b": 6.147, "c": 6.223, "beta": 124.98}, "sites": [["Ba", "4i", 0.2476, 0, 0.7383], ["La", "2a", 0, 0, 0], ["Hf", "2d", 0, 0.5, 0.5], ["O", "4i", 0.2681, 0, 0.1888], ["O", "8j", 0.0453, 0.2629, 0.3139]], "relaxed_in": "r²SCAN", "starting_structure": "a calculated one from the Alexandria database"}, "values": {"log_moment_slope_with_log_volume": 0.44, "hydrostatic_bulk_modulus_GPa": 106}, "ground_state": {"method": "r²SCAN", "program": "dft", "energy_above_hull_meV_per_atom": 127, "magnetic_order": "ferromagnetic", "kind_of_order_is_decided_in_this_method": false}, "notes_on_the_results": {"notes": ["With 2% less and more volume (steps of 0.02 in ln V), and the shape and atoms relaxed, in the same magnetic order, the pressure changes by +2.24 and −2.00 GPa, which is a bulk modulus of 106 GPa. Each 1% of volume changes a by 0.33%, b by 0.36% and c by 0.23%, and the angles too.", "The integral of the spin density's size, which is 0.12 μB per atom, changes by −0.78% when squeezed and by +0.96% when stretched, so d ln m/d ln V is 0.44. The net moment doesn't change.", "The remaining notes are on the crystal's structure and ground state.", "The magnetic order is undecided, since the lowest states are too close to rank with confidence.", "The crystal's carriers and moments are those of holes in its anions' p bands. A functional without exact exchange spreads such holes too far, and so can a hybrid on the same symmetric structure. A real crystal would probably trap them, on single anions or in bonds between two, and not be a magnetic metal."]}, "run_times": {"this_property": ["r²SCAN relaxation in a fixed cell, 7 runs (10 atoms, 8×8×8 k-mesh, spin-polarised): from 35 s (1 step) to 74 s (4 steps) on 16 vCPUs (Intel Xeon), summing to 6.3 min."]}}